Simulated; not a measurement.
{"series": "XPS lines: Interstitial O inside the electrode, for amorphous SiO₂ between electrodes, by the electrode", "what_changes": "the electrode. The atom with the hole differs too, as each member says", "about": "These values are gathered from the members' own records, and the series may have further members that aren't given here. A pair of members is compared in the methods that have both. The methods disagree on it if two put it in opposite orders, each by more than any stated margin, and it's otherwise too close to tell if one is within that margin. Signs are counted likewise. A percentage is null where the mean size is within the margin. Agreement between methods doesn't show that they're right.", "quantities": [{"quantity": "the added atom's O 1s binding energy from the Fermi level, in eV", "methods_and_checks": ["XPS binding energies by ΔSCF in VASP 6.6.1, with plane waves to 420 eV and PAW potentials, in the meta-GGA r²SCAN, the meta-GGA LAK and the GGA PBEsol, each self-consistent. A binding energy is the total energy with one core electron taken from one atom, less the ground state's, with the atoms held. The valence electrons relax about the hole. The hole is spherical and has no spin, and the other core electrons are frozen, so there are no multiplets, spin–orbit splittings, satellites or widths. The structures were relaxed beforehand in our DFT code's r²SCAN. The runs have the one k-point (¼, ¼, 0), 0.2 eV of Gaussian smearing and no spin. The electron goes to the Fermi level, so the cell stays neutral. The hole's periodic images are removed by this study's own model of a Gaussian charge between grounded plates, with the oxide's calculated optical permittivity. The metal's electrons screen the hole, partly on its own atom, whose gain is counted in the bands within about 1 eV of the Fermi level. Holes are made only in the metal and within about 5.5 Å of it, since in so small a cell a further one and its images can pull the oxide's conduction band down to the Fermi level. The defect has the lowest form that a search found near its site, from starts that were built by rule or proposed by learned potentials. It's named as it was built, and its bonds show what it became. Only a few of the added and near atoms have a hole. Most near ones were picked for a bond to an added atom or for the largest change of their potential in our DFT code, so they aren't typical. The Fermi level sets its charge. Its own images are removed by that model too, with the static permittivity and a charge that is fitted to the far atoms' levels. Each binding energy is calculated as a difference from the same line in a gas, and put on an absolute scale by the measured O 1s at 539.9 eV in H₂O (as given in Huang, J. Chem. Theory Comput., 20, 7990, 2024). A shift uses no measured value. Against measurements, this study's HSE06 values (r²SCAN's at metals) were off on average by 0.32 eV (28.4%) in 55 shifts of atoms at interfaces or defects (with the right sign in 50 of the 51 of 0.3 eV or more), 0.33 eV (12.1%) in 16 shifts between layers (with the right sign in 16 of the 16 of 0.3 eV or more) and 0.42 eV (42% of a typical shift of 1 eV) in 38 lines counted from another element's or from a metal's Fermi level. Our marks are 25% with nine right signs in ten for each of the first two groups, and 0.5 eV for the third. By those, the first misses. Without GeO₂'s values, whose miss led us to change Ge's PAW file, the first group was 0.29 eV (26.6%) off, and the first misses. 49 more measured values have no calculated one. A measured peak's assignment to a bonding is itself often inferred, and some were measured on another shell, as Ga's and Ge's 3d. Of the shifts in the first two groups, O's 12 were 0.50 eV (32.1%) off. As a test of the frozen core, HSE06's shifts between gas molecules were set against all-electron ΔSCF in PySCF: O 1s was, on average over 15 shifts, 0.02 eV (1%) off. Each value is one atom's, in one small model, and atoms of one bonding differ by a few tenths of an eV in a glass. The core is frozen but for the hole."], "members": [{"member": "Ru(0001) with 1.1 more O per nm²: interstitial O, 3.5 Å into the electrode from the electrode's outer plane at interface 1: O186, added, with bonds to four Ru", "r²SCAN": 531.67, "LAK": 531.41, "PBEsol": 532.02}, {"member": "TaN(001) with 4.0 more O per nm²: interstitial O, 3.3 Å into the electrode from the electrode's outer plane at interface 1: O282, added, with bonds to four Ta", "note": "With the defect, 7 bonds beyond the defect's own atoms have formed or broken, so the changes include a rearrangement of the stack.", "r²SCAN": 531.19, "LAK": 531.1, "PBEsol": 531.47}, {"member": "W(110) with 1.8 more O per nm²: interstitial O, 3.6 Å into the electrode from the electrode's outer plane at interface 1: O211, added, with bonds to six W", "r²SCAN": 532.06, "LAK": 531.85, "PBEsol": 532.36}], "agreement": {"margin": 0.1, "all methods": {"on_each_member's_sign": {"agree": 3, "disagree": 0}, "on_each_pair's_order": {"agree": 3, "disagree": 0}}, "LAK against r²SCAN": {"on_each_member's_sign": {"agree": 3, "disagree": 0}, "on_each_pair's_order": {"agree": 3, "disagree": 0}, "mean_difference": -0.187, "mean_absolute_difference_as_percent_of_the_mean_size": 0.0, "mean_absolute_difference_in_changes_between_members_as_percent_of_their_mean_size": 19.5}, "PBEsol against r²SCAN": {"on_each_member's_sign": {"agree": 3, "disagree": 0}, "on_each_pair's_order": {"agree": 3, "disagree": 0}, "mean_difference": 0.31, "mean_absolute_difference_as_percent_of_the_mean_size": 0.1, "mean_absolute_difference_in_changes_between_members_as_percent_of_their_mean_size": 8.0}}}]}